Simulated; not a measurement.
{"formula": "Cs2LiTlBr6", "space_group": "Fm-3m", "property": "effective masses", "method": {"name": "r²SCAN+rVV10 without spin–orbit coupling or phonons, as the bare bands' conductivity masses, averaged over each edge's carriers at 300 K", "program": "The DFT code and BoltzTraP2 26.3.1", "known_error": "In our tests against HSE06 with spin–orbit coupling, r²SCAN's mean masses were 8% off for the electrons of 12 semiconductors and 13% off for the holes of nine, which were mostly too light."}, "notes": ["The distance to the next band is the least at one k-point, among the states within 0.1 eV of the edge.", "Spin–orbit coupling on its heavy atoms can change the masses markedly.", "Spin–orbit coupling splits a degenerate valence top, and in our tests on nine cubic crystals made the holes' density-of-states mass 1.8 times lighter."], "caution": "The crystal's structure or ground state is in some doubt; see the notes after the results.", "structure": {"cell": {"a": 10.913}, "sites": [["Cs", "8c", 0.25, 0.25, 0.25], ["Li", "4a", 0, 0, 0], ["Tl", "4b", 0.5, 0.5, 0.5], ["Br", "24e", 0.2483, 0, 0]], "relaxed_in": "r²SCAN+rVV10", "starting_structure": "a calculated one from the Materials Project"}, "values": {"electron_mass_mₑ": 0.31, "electron_density_of_states_mass_mₑ": 0.29, "effective_density_of_conduction_states_at_300_K_per_cm3": 4e+18, "conduction_bottom_at": "Γ", "distance_to_the_next_conduction_band_eV": 4.66, "hole_mass_mₑ": 1.7, "hole_density_of_states_mass_mₑ": 6.4, "effective_density_of_valence_states_at_300_K_per_cm3": 4e+20, "valence_top_at": "Γ", "distance_to_the_next_valence_band_eV": 0.0}, "ground_state": {"method": "r²SCAN+rVV10", "program": "dft", "energy_above_hull_meV_per_atom": 5, "magnetic_order": "none"}, "notes_on_the_results": {"notes": ["Three bands meet at the valence top, to within 5 meV.", "The remaining notes are on the crystal's structure and ground state.", "At its size, the gap in r²SCAN+rVV10 is typically 20 to 40% too narrow, by our tests, and can be under half the real one."]}, "run_times": {"this_property": ["r²SCAN+rVV10 single point with band energies, 2 runs (10 atoms, 4×4×4 k-mesh): 12 s (bands at 14 k-points) and 13 s (bands at 16 k-points) on 4 vCPUs (Intel Xeon).", "r²SCAN+rVV10 single point with band energies, 4 runs (10 atoms, 4×4×4 k-mesh): from 4 s (bands at 198 k-points) to 20 s (bands at 320 k-points) on 16 vCPUs, summing to 47 s.", "BoltzTraP2, band interpolation and Boltzmann transport (10 atoms, 9 bands, 284 irreducible k-points): 9 s on 4 vCPUs (Intel Xeon).", "Together these used 15 vCPU-minutes."]}}